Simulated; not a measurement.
{"formula": "ThV2O6(SeO3)", "space_group": "Pbcm", "property": "spin–orbit splittings at the band edges", "method": {"name": "r²SCAN with spin–orbit coupling", "program": "dft", "known_error": "In our tests on 11 semiconductors with no atom heavier than tellurium, r²SCAN's split-off energies were typically 5% under the measured ones (in Carrier and Wei, arXiv:cond-mat/0403409), while its gaps are usually too narrow, and its spin splittings have had only one test against measurement (Sakano et al., arXiv:1205.3005)."}, "notes": ["The bands, and so the gap, were made self-consistent with spin–orbit coupling, with no atom moved.", "The crystal has an inversion, which with time reversal keeps every level twofold, so no band's spins are split.", "Coordinates of k are in the reciprocal axes of the conventional cell.", "The remaining notes are on the crystal's structure and ground state.", "In our tests on thirteen oxides of pentavalent V, the gap in r²SCAN was from 13% narrower than the measured one to 30% wider, and more often wider."], "structure": {"cell": {"a": 6.873, "b": 14.521, "c": 7.153}, "sites": [["Th", "4d", 0.1457, 0.0458, 0.25], ["V", "4c", 0.4396, 0.25, 0], ["V", "4d", 0.1971, 0.7704, 0.25], ["Se", "4d", 0.307, 0.456, 0.25], ["O", "4c", 0.7227, 0.25, 0], ["O", "4d", 0.0268, 0.6905, 0.25], ["O", "4d", 0.1007, 0.8746, 0.25], ["O", "4d", 0.4791, 0.0117, 0.25], ["O", "4d", 0.4861, 0.7777, 0.25], ["O", "8e", 0.1745, 0.5105, 0.0749], ["O", "8e", 0.3028, 0.1597, 0.0475]], "relaxed_in": "r²SCAN", "starting_structure": "a measured one from the Crystallography Open Database"}, "values": {"r²SCAN_gap_without_the_coupling_eV": 2.55, "r²SCAN_gap_with_the_coupling_eV": 2.55, "valence_top_at": "zone-boundary point k = (0.5, 0, 0)", "conduction_bottom_at": "near k = (0, 0, 0.25)", "valence_spin_splitting_meV": 0, "valence_spin_splitting_coefficient_α_eV_Å": 0, "conduction_spin_splitting_meV": 0, "conduction_spin_splitting_coefficient_α_eV_Å": 0}, "ground_state": {"method": "r²SCAN", "program": "dft", "energy_above_hull_meV_per_atom": 6, "magnetic_order": "none"}, "notes_on_the_results": {"notes": ["Without the coupling, neither edge is a threefold level that lies clear of the other bands, so no split-off energy is given."]}, "run_times": {"this_property": ["r²SCAN+SOC single point with band energies (52 atoms, 18 k-points, with a search for the band edges over many further k-points): 1.8 min on 16 vCPUs (Intel Xeon)."]}}